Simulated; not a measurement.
{"formula": "SrTa2O6", "space_group": "P4/mmm", "property": "orbital make-up of the electronic states", "method": {"name": "r²SCAN, with Löwdin's projections of the states", "program": "our DFT code", "known_error": "In our tests on 61 crystals, our DFT code and VASP agreed within 0.05 eV on a centre and 1 point on a share nine times in ten, but another choice of orbitals often changes a share by 10 to 60% of itself, and typically moves a centre by 0.1 eV, or by 0.3 for an early metal's d and 0.7 for a metal's p."}, "notes": ["Our DFT code projects the states on free atoms' orbitals, made orthogonal by Löwdin's method, and our own script averages over energy, so counts and shares are approximate.", "A shell's centre is the mean energy of the middle 80% of its filled states, over all its element's atoms, and its marks are the means around their 10% and 90% points. Its count includes its share of the bonds, so a formally empty shell has one too.", "What a shell has below the lowest energy that is counted, as in the 2s bands of N, O and F, is left out, so its count can be short.", "Energies are from the valence-band top, and states are counted down to −12 eV. A shell may have gaps between its marks, so its centre is a mean and needn't be a level. Weight in a distant band can pull a mark far out, and the centre too.", "The shares of the highest filled and the lowest empty state are means over any states that are degenerate with them. Those within 0.3 eV can differ, since a flatter band nearby can outweigh that state.", "The rest of the states lies in shells that aren't named, such as most elements' outer s, or in no orbital, as between the atoms. Most metals' empty p shells aren't projected on, so their neighbours' counts and shares take in part of that weight.", "The empty d shell of Sr is projected on for the shares, and not for the counts.", "The d shell of Sr is wide enough to take in part of the neighbours' states, so its weight in the filled states can be too high.", "These states are calculated without spin–orbit coupling, which would split Ta 5d.", "The remaining notes are on the crystal's structure and ground state.", "The gap in r²SCAN is typically 20 to 30% too narrow, by our tests."], "values": {"filled_shells": {"Ta 5d": {"electrons_per_atom": 2.3, "centre_eV": -3.93, "lower_mark_eV": -5.5, "upper_mark_eV": -2.3}, "O 2p": {"electrons_per_atom": 5.0, "centre_eV": -2.46, "lower_mark_eV": -4.9, "upper_mark_eV": -0.7}}, "shares_within_0.3_eV_of_the_valence_band_top_percent": {"O 2p": 98, "Sr 4d": 1, "the rest": 1}, "shares_within_0.3_eV_of_the_conduction_band_bottom_percent": {"Ta 5d": 94, "O 2p": 3, "Sr 4d": 2, "the rest": 1}, "shares_of_the_highest_filled_state_percent": {"O 2p": 99, "the rest": 1}, "shares_of_the_lowest_empty_state_percent": {"Ta 5d": 96, "Sr 4d": 3}}, "structure": {"cell": {"a": 3.932, "c": 7.969}, "sites": [["Sr", "1a", 0, 0, 0], ["Ta", "2h", 0.5, 0.5, 0.2605], ["O", "1c", 0.5, 0.5, 0], ["O", "1d", 0.5, 0.5, 0.5], ["O", "4i", 0, 0.5, 0.2334]], "relaxed_in": "r²SCAN", "starting_structure": "a calculated one from the Open Quantum Materials Database"}, "ground_state": {"method": "r²SCAN", "program": "our DFT code", "energy_above_hull_meV_per_atom": 27, "magnetic_order": "none"}, "notes_on_the_results": {"notes": ["The remaining notes are on the crystal's structure and ground state.", "The crystal lies 27 meV per atom above another structure of this formula, a measured one (COD 1534928) in space group Pnma."]}, "run_times": {"this_property": ["Our DFT code, r²SCAN single point with density of states, 2 runs (9 atoms, 196 k-points, 1,372-point k-mesh for the density of states): 6 to 8 s each on 16 vCPUs (AMD EPYC).", "Of these, the runs added for the analysis of the shells (methods run: r²SCAN) used 96 vCPU-seconds.", "Of these, the runs added for the analysis of the band edges (methods run: r²SCAN) used 2.1 vCPU-minutes.", "A calculation may also rest on runs that weren't added for it."]}}